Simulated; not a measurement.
{"formula": "C16H18ClN3O2", "space_group": "P-1", "property": "relaxed structure and formation energy", "method": {"name": "r²SCAN+rVV10", "program": "dft", "known_error": "On molecular and organic crystals with hydrogen in our tests, none with a Hubbard U, it put 14 formation energies 0.1 eV per atom below their measured enthalpies, and made volumes 5% too small, on average. Its competing phases and elements may have used any of our builds. Put on one zero, their energies agreed within 0.13 meV per atom in nine of ten, but about one magnetic run in fifty ended in another state."}, "notes": ["The hull is built from a list of measured and predicted phases of these elements, in the same method. Most of those were relaxed by a learned potential and then loosely by DFT, which in a few left the potential's cell as it was.", "The formation energy leaves out zero-point energy, which matters with so much hydrogen, and in our tests those of compounds rich in N–H bonds lay 0.06 to 0.19 eV per atom below their measured enthalpies.", "The cohesive energy is relative to free atoms, and not to free molecules.", "An organic compound can lie far above the hull and still keep, since its bonds change only over high barriers.", "The groups are judged by their atoms' distances, and leave out bonds to metals.", "A label such as C1 counts that element's sites, in the structure's order.", "The formation energy is relative to graphite, H₂ molecules, O₂ molecules, N₂ molecules and Cl₂ molecules.", "Our list of phases has no other structure of this formula, so none was compared.", "In a crystal of molecules, the gap in r²SCAN+rVV10 was typically 35 to 45% narrower than by G₀W₀ in our tests."], "structure": {"cell": {"a": 6.602, "b": 9.344, "c": 12.147, "alpha": 93.27, "beta": 96.48, "gamma": 93.54}, "sites": [["C", "2i", 0.1087, 0.104, 0.184], ["C", "2i", 0.1215, 0.9812, 0.2435], ["C", "2i", 0.141, 0.2388, 0.2395], ["C", "2i", 0.1705, 0.9941, 0.3585], ["C", "2i", 0.1885, 0.2517, 0.3549], ["C", "2i", 0.2059, 0.1283, 0.4157], ["C", "2i", 0.2224, 0.388, 0.4186], ["C", "2i", 0.2419, 0.2808, 0.6036], ["C", "2i", 0.2481, 0.4063, 0.5333], ["C", "2i", 0.2682, 0.557, 0.5555], ["C", "2i", 0.2811, 0.1413, 0.5382], ["C", "2i", 0.3028, 0.6425, 0.6597], ["C", "2i", 0.3132, 0.5822, 0.7631], ["C", "2i", 0.331, 0.7927, 0.6592], ["C", "2i", 0.3587, 0.6699, 0.8586], ["C", "2i", 0.3724, 0.8756, 0.7567], ["H", "2i", 0.0563, 0.3477, 0.9304], ["H", "2i", 0.0739, 0.0956, 0.0943], ["H", "2i", 0.0966, 0.8752, 0.201], ["H", "2i", 0.0926, 0.2705, 0.635], ["H", "2i", 0.1301, 0.3344, 0.1931], ["H", "2i", 0.1838, 0.8973, 0.4037], ["H", "2i", 0.2229, 0.4152, 0.0208], ["H", "2i", 0.2254, 0.5484, 0.2985], ["H", "2i", 0.2151, 0.0501, 0.5776], ["H", "2i", 0.2894, 0.4682, 0.7714], ["H", "2i", 0.3226, 0.8424, 0.581], ["H", "2i", 0.3569, 0.296, 0.6762], ["H", "2i", 0.3524, 0.1986, 0.9356], ["H", "2i", 0.372, 0.6299, 0.9409], ["H", "2i", 0.3972, 0.9912, 0.763], ["H", "2i", 0.4307, 0.8723, 0.9281], ["H", "2i", 0.4469, 0.1314, 0.5462], ["H", "2i", 0.4387, 0.8047, 0.1062], ["O", "2i", 0.1954, 0.3362, 0.9641], ["O", "2i", 0.4606, 0.1333, 0.9247], ["N", "2i", 0.2288, 0.5212, 0.3796], ["N", "2i", 0.2577, 0.6252, 0.46], ["N", "2i", 0.3878, 0.8126, 0.8538], ["Cl", "2i", 0.2479, 0.6114, 0.1367]], "relaxed_in": "r²SCAN+rVV10", "before_relaxation": {"source": "a measured one from the Crystallography Open Database", "space_group": "P-1", "cell": {"a": 6.798, "b": 9.441, "c": 12.269, "alpha": 93.85, "beta": 96.88, "gamma": 93.49}, "sites": [["C", "2i", 0.1064, 0.1042, 0.1821], ["C", "2i", 0.1224, 0.9844, 0.2399], ["C", "2i", 0.138, 0.2384, 0.2367], ["C", "2i", 0.1723, 0.9973, 0.3532], ["C", "2i", 0.188, 0.2522, 0.3507], ["C", "2i", 0.2075, 0.1303, 0.4108], ["C", "2i", 0.2217, 0.3888, 0.4155], ["C", "2i", 0.2336, 0.2806, 0.5973], ["C", "2i", 0.2449, 0.407, 0.529], ["C", "2i", 0.2672, 0.5559, 0.5522], ["C", "2i", 0.2804, 0.1448, 0.5328], ["C", "2i", 0.3018, 0.6421, 0.6573], ["C", "2i", 0.3132, 0.5827, 0.7591], ["C", "2i", 0.3295, 0.7899, 0.6587], ["C", "2i", 0.3584, 0.6698, 0.8547], ["C", "2i", 0.3731, 0.8721, 0.7554], ["H", "2i", 0.0587, 0.3565, 0.9353], ["H", "2i", 0.0743, 0.0949, 0.106], ["H", "2i", 0.0997, 0.8946, 0.2028], ["H", "2i", 0.1014, 0.2683, 0.619], ["H", "2i", 0.1258, 0.319, 0.1975], ["H", "2i", 0.1824, 0.9157, 0.3914], ["H", "2i", 0.2036, 0.4094, 0.005], ["H", "2i", 0.2214, 0.5357, 0.3089], ["H", "2i", 0.2237, 0.0638, 0.5659], ["H", "2i", 0.2903, 0.485, 0.7622], ["H", "2i", 0.3181, 0.8331, 0.5925], ["H", "2i", 0.3274, 0.2978, 0.6636], ["H", "2i", 0.3468, 0.1915, 0.9268], ["H", "2i", 0.368, 0.6302, 0.9224], ["H", "2i", 0.3921, 0.9705, 0.7551], ["H", "2i", 0.4187, 0.8619, 0.9116], ["H", "2i", 0.4234, 0.1391, 0.5418], ["H", "2i", 0.4837, 0.7898, 0.1118], ["O", "2i", 0.1815, 0.3346, 0.9589], ["O", "2i", 0.4571, 0.1413, 0.9217], ["N", "2i", 0.2321, 0.5207, 0.3776], ["N", "2i", 0.2606, 0.6247, 0.4588], ["N", "2i", 0.3885, 0.8098, 0.851], ["Cl", "2i", 0.255, 0.6092, 0.1352]]}}, "values": {"formation_energy_eV_per_atom": -0.21, "energy_above_hull_meV_per_atom": 164, "cohesive_energy_eV_per_atom": 4.88, "band_gap_eV": 2.27, "gap_is_direct": false, "least_direct_gap_eV": 2.28, "density_g_per_cm3": 1.43, "volume_Å3_per_atom": 9.27, "magnetic_order": "none", "covalent_groups_of_non_metals_per_formula_unit": {"C16H14N3": 1, "H2O": 2}, "dimensions_of_bonding": 0, "is_polar": false, "nearest_neighbours_Å": {"H–O": 0.97, "H–N": 1.03, "C–H": 1.08, "N–N": 1.33, "C–N": 1.34, "C–C": 1.37, "H–Cl": 2.1}, "neighbours": {"C1, C2, C3, C4, C13 and C14": "1 H at 1.08 to 1.09 Å and 2 C at 1.37 to 1.41 Å (C–C–C 120 to 121°)", "C5, C6, C9 and C12": "3 C at 1.38 to 1.51 Å", "C7 and C10": "1 N at 1.35 to 1.36 Å and 2 C at 1.38 to 1.45 Å", "C8 and C11": "2 H at 1.09 to 1.10 Å (107° apart) and 2 C at 1.49 to 1.54 Å (C–C–C 111 to 117°)", "C15 and C16": "1 H at 1.08 Å, 1 N at 1.34 Å and 1 C at 1.37 Å (N–C–C 120 to 121°)", "H1, H7 and H18": "1 O at 0.97 to 0.98 Å, facing 1 Cl at 2.15 to 2.23 Å (O–H···Cl 161 to 176°)", "H2, H3, H4, H5, H6, H9, H10, H11, H12, H14, H15 and H17": "1 C at 1.08 to 1.10 Å", "H8": "1 N at 1.03 Å, facing 1 Cl at 2.10 Å (N–H···Cl 175°)", "H13": "1 O at 0.98 Å, facing 1 O at 1.74 Å (O–H···O 170°)", "H16": "1 N at 1.03 Å, facing 1 O at 1.86 Å (N–H···O 145°)", "O1 and O2": "2 H at 0.97 to 0.98 Å (102 to 104° apart)", "N1": "1 H at 1.03 Å, 1 N at 1.33 Å and 1 C at 1.36 Å (N–N–C 113°)", "N2": "1 N at 1.33 Å and 1 C at 1.35 Å (N–N–C 105°)", "N3": "1 H at 1.03 Å and 2 C at 1.34 Å (C–N–C 122°)", "Cl": "2 H at 2.10 and 2.15 Å (106° apart)"}, "lowest_mixture_of_other_formulas": [{"formula": "C", "share_of_atoms": 0.375}, {"formula": "NH3·H2O", "space_group": "Pbca", "share_of_atoms": 0.35, "formation_energy_eV_per_atom": -0.675}, {"formula": "NH4Cl", "space_group": "P-43m", "share_of_atoms": 0.15, "formation_energy_eV_per_atom": -0.706, "structure_is_from": "the Materials Project"}, {"formula": "CH4", "space_group": "I-43m", "share_of_atoms": 0.125, "formation_energy_eV_per_atom": -0.258, "structure_is_from": "the Materials Project"}], "energy_above_that_mixture_meV_per_atom": 164}, "measured": ["Measured at an unlisted temperature: a = 6.798 Å, b = 9.441 Å, c = 12.269 Å, α = 93.85°, β = 96.88° and γ = 93.49° (Yang et al., Acta Crystallographica E, 2012; COD 2235966). The relaxed volume is 4.7% smaller. In the measured cell, the relaxed fractional coordinates put every atom but H within 0.11 Å of its measured place, and every H within 0.35 Å. A measured place of H is often rough, above all where it was found with X-rays, which hardly see H and put it too near the atom that it is bonded to."], "notes_on_the_results": {"notes": ["DFT reaches this structure both by itself and after a learned potential has taken the relaxation's first steps. No distortion of lower symmetry was looked for, except any that an order of spins or orbitals brings, so the crystal may be unstable against one.", "The strongest bonds, judged by their lengths, form separate C₁₆H₁₄N₃ and H₂O groups and single Cl atoms, and the shortest contact between those is H–O at 1.74 Å. That joins two of one kind of part, and not parts of different kinds. Between atoms other than H it is O–O at 2.72 Å.", "No moments survive from a start with parallel spins.", "The band gap is indirect, from Γ to the zone-boundary point k = (0, 0.5, 0). The least direct gap lies at Γ. Here k is in the reciprocal axes of the conventional cell."]}, "run_times": {"relaxation_and_ground_state": ["The learned potential PET-MAD, first guess at the structure, which DFT may not use (80 atoms): 44 s on 4 vCPUs (Intel Xeon).", "r²SCAN+rVV10 single point, 2 runs (80 atoms, 12 k-points, spin-polarised): 11 to 13 s each on 16 vCPUs (AMD EPYC).", "r²SCAN+rVV10 relaxation, 5 runs (80 atoms): from 10 s (12 k-points, 2 steps) to 31 s (60 k-points, 2 steps) on 16 vCPUs (AMD EPYC), summing to 2.0 min.", "r²SCAN+rVV10 single point with band energies, 2 runs (80 atoms, 12 k-points): 11 s (bands at 15 k-points) and 28 s (bands at 85 k-points) on 16 vCPUs (AMD EPYC).", "Together these used 52 vCPU-minutes."]}}